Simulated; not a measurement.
{"formula": "CsRb2Ga3F12", "space_group": "R-3m", "property": "spin–orbit splittings at the band edges", "method": {"name": "r²SCAN with spin–orbit coupling", "program": "dft", "known_error": "In our tests on 11 semiconductors with no atom heavier than tellurium, r²SCAN's split-off energies were typically 5% under the measured ones (in Carrier and Wei, arXiv:cond-mat/0403409), while its gaps are usually too narrow, and its spin splittings have had only one test against measurement (Sakano et al., arXiv:1205.3005)."}, "notes": ["The bands, and so the gap, were made self-consistent with spin–orbit coupling, with no atom moved.", "The crystal has an inversion, which with time reversal keeps every level twofold, so no band's spins are split.", "The remaining notes are on the crystal's structure and ground state.", "The gap of a halide in r²SCAN is typically 25 to 35% too narrow, by our tests."], "values": {"r²SCAN_gap_without_the_coupling_eV": 6.24, "r²SCAN_gap_with_the_coupling_eV": 6.2, "valence_top_at": "Γ", "conduction_bottom_at": "Γ", "valence_spin_splitting_meV": 0, "valence_spin_splitting_coefficient_α_eV_Å": 0, "conduction_spin_splitting_meV": 0, "conduction_spin_splitting_coefficient_α_eV_Å": 0}, "structure": {"cell": {"a": 7.355, "c": 18.734}, "sites": [["Cs", "3a", 0, 0, 0], ["Rb", "6c", 0, 0, 0.3788], ["Ga", "9d", 0.5, 0, 0.5], ["F", "18h", 0.1275, 0.8725, 0.1479], ["F", "18h", 0.134, 0.866, 0.739]], "relaxed_in": "r²SCAN", "starting_structure": "a calculated one from the Alexandria database"}, "ground_state": {"method": "r²SCAN", "program": "dft", "energy_above_hull_meV_per_atom": 31, "magnetic_order": "none"}, "notes_on_the_results": {"notes": ["Without the coupling, neither edge is a threefold level that lies clear of the other bands, so no split-off energy is given."]}, "run_times": {"this_property": ["r²SCAN+SOC single point with band energies (18 atoms, 3×3×3 k-mesh, with a search for the band edges over many further k-points): 13 s on 16 vCPUs (Intel Xeon)."]}}